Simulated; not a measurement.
{"formula": "Ag2HgGeS4", "space_group": "I-42m", "property": "surface energy and band edges", "of": {"face": "(1 0 1)", "termination": "half a plane of Hg, with S at 0.81 Å beneath it as cut"}, "method": {"name": "r²SCAN on a slab, with HSE06 for the band edges that are marked so", "program": "dft", "known_error": "In our tests on ten faces, ionisation energies were on average 0.4 eV off in HSE06 and 0.8 in r²SCAN, and up to 1.1 and 1.7 too low (MgO), and seven faces' affinities 0.3 and 0.4 eV off on average, and up to 0.9 and 1.2; the surface energy is untested."}, "notes": ["The cut leaves half of one plane on each side, and a face that ends in a whole plane can have very different values.", "The cut breaks 5.5 Ag–S (2.54 Å) and 5.5 Hg–S (2.59 Å) bonds per nm², for the two new faces together.", "The slab is bare and stoichiometric. A learned potential (PET-OMat) chose its cut and starting positions, from which r²SCAN relaxed it, with its middle held. A reconstruction may have been missed.", "The values leave out spin–orbit coupling.", "The remaining notes are on the crystal's structure and ground state.", "r²SCAN puts Cu's and Ag's filled d levels too high, so such a compound's gap is typically 0.6 to 1.1 eV too narrow, and can close."], "caution": "Some of these results are doubtful; see the notes after them.", "values": {"surface_energy_J_per_m2": 0.36, "ionisation_energy_eV": 5.65, "electron_affinity_eV": 5.1, "ionisation_energy_hse06_eV": 6.1, "electron_affinity_hse06_eV": 4.87, "gap_at_face_eV": 0.55, "tensile_surface_stress_averaged_over_directions_N_per_m": -0.2, "outer_atoms_move_out_from_slab_middle_A": {"Hg": -1.15}}, "structure": {"cell": {"a": 5.627, "c": 11.701}, "sites": [["Ag", "4d", 0, 0.5, 0.25], ["Hg", "2a", 0, 0, 0], ["Ge", "2b", 0, 0, 0.5], ["S", "8i", 0.2232, 0.2232, 0.3837]], "relaxed_in": "r²SCAN", "starting_structure": "a calculated one from the Alexandria database", "slab": {"atoms": 64, "thickness_A": 20.3, "surface_cell": {"a": 5.63, "b": 12.98, "gamma": 90.0}}}, "ground_state": {"method": "r²SCAN", "program": "dft", "energy_above_hull_meV_per_atom": 11, "magnetic_order": "none"}, "notes_on_the_results": {"notes": ["Relaxing moves Hg atoms by up to 1.2 Å, so the values are of a face that has rearranged, and may no longer end as it was cut.", "Another cut of this face gives 0.31 J/m², as the mean of its two sides.", "The remaining notes are on the crystal's structure and ground state.", "The crystal lies 11 meV per atom above another structure of this formula, one from the Materials Project in space group Pc."]}, "run_times": {"this_property": ["The learned potential PET-OMat, first guess at the structure, which DFT may not use (8 atoms): 11 s on 4 vCPUs (AMD EPYC).", "The learned potential PET-OMat, screening and relaxations of candidate slabs, 3 runs (at most 128 atoms): from 48 s (1 face) to 4.7 min (13 faces) on 16 vCPUs (Intel Xeon), summing to 6.9 min.", "r²SCAN relaxation in a fixed cell, 8 runs (cell with vacuum): from 18 s (24 atoms, 16 k-points, 4 steps) to 2.8 min (64 atoms, 12 k-points, 7 steps) on 16 vCPUs (AMD EPYC), summing to 10 min.", "r²SCAN single point, 9 runs: from 18 s (8 atoms, 150 k-points) to 2.5 min (8 atoms, 1,120 k-points) on 4 vCPUs (AMD EPYC), summing to 7.7 min.", "r²SCAN single point, 17 runs: from 19 s (48 atoms, 6 k-points, cell with vacuum) to 4.2 min (96 atoms, 28 k-points, cell with vacuum) on 16 vCPUs (AMD EPYC), summing to 22 min.", "r²SCAN single point with band energies, 4 runs (cell with vacuum): from 34 s (32 atoms, 25 k-points, bands at 28 k-points) to 2.1 min (64 atoms, 15 k-points, bands at 18 k-points) on 16 vCPUs (AMD EPYC), summing to 6.2 min.", "r²SCAN single point with band energies, 2 runs (8 atoms, bands at 1 k-point): 8 s (75 k-points) and 10 s (5×5×5 k-mesh) on 4 vCPUs (AMD EPYC).", "HSE06 single point with band energies (8 atoms, 75 k-points, bands at 3 k-points): 23 s on 16 vCPUs (AMD EPYC).", "HSE06 single point, 4 runs (cell with vacuum): from 45 s (24 atoms, 9 k-points) to 3.1 min (48 atoms, 6 k-points) on 16 vCPUs (AMD EPYC), summing to 8.5 min.", "Together these used 15 vCPU-hours.", "These runs were for 5 cuts of its faces together."]}}